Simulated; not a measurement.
{"formula": "Ce3AlVS7", "space_group": "P6_3", "property": "electric field gradients and quadrupole couplings", "method": {"name": "r²SCAN", "program": "dft", "known_error": "In our tests on 74 crystals, none a known magnet or with a U, 83 quadrupole couplings lay typically 10% from the measured ones, but small ones can be far off, and in four salts with nearly degenerate d orbitals Fe's Mössbauer splittings were mostly 1.6 to 3 times too large."}, "notes": ["The gradients are for atoms at rest. Vzz is the tensor's principal value of largest size. A coupling is the size of eQVzz/h, for the isotope's tabulated quadrupole moment Q (Stone, IAEA, INDC(NDS)-0833, 2021). A site's number counts its element's sites in the structure's order.", "Spin–orbit coupling is left out, which can move the gradients at and beside Ce. In our tests it moved some heavy elements' by next to nothing, and Bi's in Bi₂Se₃ by over half.", "The gradients are those of the magnetic state, whose order, uneven filling of the orbitals or slight distortion can give a site a gradient or an asymmetry that the structure's symmetry forbids. Where it makes a site's atoms differ, the largest is given. An NQR line leaves out the hyperfine field of that order, which would split it.", "The remaining notes are on the crystal's structure and ground state.", "r²SCAN leaves the 4f electron of trivalent Ce at the Fermi level, which can make an insulator a metal. A partly filled 4f shell has several states in r²SCAN, and a calculation can end in one that is up to 0.1 eV per atom above the lowest.", "r²SCAN can choose the wrong magnetic order, or give one to a crystal that really has none."], "caution": "The crystal's structure or ground state is in some doubt; see the notes after the results.", "values": {"sites": {"Ce": {"Vzz_1e21_V_per_m2": null}, "Al": {"Vzz_1e21_V_per_m2": -0.24, "asymmetry": 0.0, "Vzz_axis": "along c (towards a neighbouring S)", "isotope": "27Al", "quadrupole_coupling_size_MHz": 0.85, "highest_NQR_line_MHz": 0.255}, "V": {"Vzz_1e21_V_per_m2": -0.61, "asymmetry": 0.0, "isotope": "51V", "quadrupole_coupling_size_MHz": 0.772, "highest_NQR_line_MHz": 0.165}, "S1": {"Vzz_1e21_V_per_m2": 4.19, "asymmetry": 0.0, "isotope": "33S", "quadrupole_coupling_size_MHz": 7.04, "highest_NQR_line_MHz": 3.52}, "S2": {"Vzz_1e21_V_per_m2": -2.42, "asymmetry": 0.56, "isotope": "33S", "quadrupole_coupling_size_MHz": 4.07, "highest_NQR_line_MHz": 2.14}, "S3": {"Vzz_1e21_V_per_m2": 3.37, "asymmetry": 0.19, "isotope": "33S", "quadrupole_coupling_size_MHz": 5.66, "highest_NQR_line_MHz": 2.85}}}, "structure": {"cell": {"a": 10.044, "c": 6.147}, "sites": [["Ce", "6c", 0.1476, 0.3757, 0], ["Al", "2b", "1/3", "2/3", 0.4222], ["V", "2a", 0, 0, 0.3179], ["S", "2b", "1/3", "2/3", 0.7843], ["S", "6c", 0.0928, 0.2293, 0.5703], ["S", "6c", 0.0981, 0.5768, 0.2774]], "relaxed_in": "r²SCAN", "starting_structure": "a calculated one from the Materials Project"}, "ground_state": {"method": "r²SCAN", "program": "dft", "energy_above_hull_meV_per_atom": 0, "magnetic_order": "antiferromagnetic", "kind_of_order_is_decided_in_this_method": false}, "notes_on_the_results": {"notes": ["In 10²¹ V/m², Vzz comes out as −9.65 (asymmetry 0.65) at Ce. That isn't given as a value, since the f shell may be partly filled, and this calculation can't be relied on for which of its orbitals are filled.", "By Löwdin's projections, Al's p orbital along the axis of Vzz holds 0.57 electrons, and the two across it 0.55 each on average. These counts move charge from anions to cations, so they compare only between sites with like neighbours, and to about 0.03 electron. In our tests an imbalance of under 0.2 electron followed the gradient poorly.", "The remaining notes are on the crystal's structure and ground state.", "The magnetic order is undecided, since the lowest states are too close to rank with confidence.", "Beside the open 4f shell of trivalent Ce, the gap in r²SCAN usually opens at the 4f levels, and one of this size was typically a third of HSE06's in our tests."]}, "run_times": {"this_property": ["r²SCAN single point with electric field gradients, with its SCF unconverged (24 atoms, 72 k-points, spin-polarised): 4.5 min on 16 vCPUs (AMD EPYC).", "r²SCAN single point with electric field gradients (24 atoms, 72 k-points, spin-polarised): 7.6 min on 16 vCPUs (AMD EPYC).", "r²SCAN single point, with its SCF unconverged (24 atoms, 72 k-points, spin-polarised): 4.8 min on 16 vCPUs (AMD EPYC).", "r²SCAN single point (24 atoms, 72 k-points, spin-polarised): 8.1 min on 16 vCPUs (AMD EPYC).", "Together these used 6.6 vCPU-hours."]}}